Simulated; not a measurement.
{"series": "Core levels after adsorption of the hydrides of C, N, O and F on α-cristobalite SiO₂(101) with 2.4 OSiMe₃ and 2.4 OH per nm²", "what_changes": "the element", "about": "These values are gathered from the members' own records, and the series may have further members that aren't given here. A pair of members is compared in the methods that have both. The methods disagree on it if two put it in opposite orders, each by more than any stated margin, and it's otherwise too close to tell if one is within that margin. Signs are counted likewise. A percentage is null where the mean size is within the margin. Agreement between methods doesn't show that they're right.", "quantities": [{"quantity": "shift of the named atom's line from the free molecule's, in eV", "methods_and_checks": ["Plane-wave PAW DFT in VASP 6.6.1, as the difference of total energies with and without a core hole, corrected on a surface for the hole's periodic images. Each functional takes the same structure, which r²SCAN+rVV10 in our DFT code relaxed, mostly from a learned potential's proposal. Each element's binding energies are tied to one measured line, so the functionals' agreement on their size shows little, and it's their changes between members that test them. The runs have a frozen core, and on our test molecules r²SCAN's 2p shifts of Al, Si, P and S were on average 6 to 7% larger than all-electron PySCF's, by up to 0.6 eV, and some metals' were off by as large a share or more. A small shift whose initial- and final-state parts nearly cancel can be off by a larger one. A member with unlike atoms of an element gives the sort that its note names. Unless the quantity names an element, that atom can be of another element from one member to the next, as the one that binds comes first. Outside metals each face has its own zero, its vacuum level, so a change of binding energy between faces includes that of their potentials, and spectra wouldn't show it as it stands. Members can differ in their site and coverage, and their own records have the known errors."], "members": [{"member": "NH3", "note": "1s of N in NH3 (which has no bond to the surface), bonded to 3 H; counted from free NH3's N bonded to 3 H; its sort is unchecked against measurements", "r²SCAN": -1.06, "HSE06": -1.05, "PBEsol": -1.13}, {"member": "H2O", "note": "1s of O in H2O (which has no bond to the surface), bonded to 2 H; counted from free H2O's O bonded to 2 H; its sort is unchecked against measurements", "r²SCAN": -2.19, "HSE06": -2.21, "PBEsol": -2.27}], "agreement": {"margin": 0.1, "all methods": {"on_each_member's_sign": {"agree": 2, "disagree": 0}, "on_each_pair's_order": {"agree": 1, "disagree": 0}}, "HSE06 against r²SCAN": {"on_each_member's_sign": {"agree": 2, "disagree": 0}, "on_each_pair's_order": {"agree": 1, "disagree": 0}, "mean_difference": -0.005, "mean_absolute_difference_as_percent_of_the_mean_size": 0.9, "mean_absolute_difference_in_changes_between_members_as_percent_of_their_mean_size": 2.7}, "PBEsol against r²SCAN": {"on_each_member's_sign": {"agree": 2, "disagree": 0}, "on_each_pair's_order": {"agree": 1, "disagree": 0}, "mean_difference": -0.075, "mean_absolute_difference_as_percent_of_the_mean_size": 4.6, "mean_absolute_difference_in_changes_between_members_as_percent_of_their_mean_size": 0.9}}}]}